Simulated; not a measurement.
{"formula": "Zr2Pd4In3", "space_group": "P-3m1", "property": "relaxed structure and formation energy", "method": {"name": "r²SCAN", "program": "dft", "known_error": "On alloys and other crystals with few anions or none in our tests, it missed measured formation enthalpies by 0.05 eV per atom and volumes by 1.5% on average. Its competing phases and elements may have used any of our builds. Put on one zero, their energies agreed within 0.13 meV per atom in nine of ten, but about one magnetic run in fifty ended in another state."}, "notes": ["A learned potential took the relaxation's first steps, and DFT finished it. No distortion of lower symmetry was looked for, except any that an order of spins or orbitals brings, so the crystal may be unstable against one.", "The hull is built from a list of measured and predicted phases of these elements, in the same method. Most of those were relaxed by a learned potential and then loosely by DFT, which in a few left the potential's cell as it was.", "In our tests the cohesive energies of 22 transition metals missed by 0.4 eV per atom on average, and a compound carries its elements' errors in proportion.", "The states at the Fermi level are averaged over about 0.1 eV.", "A label such as Pd1 counts that element's sites, in the structure's order.", "The formation energy is relative to ω-Zr (lower in r²SCAN than its usual form), fcc Pd (ferromagnetic in r²SCAN, unlike the real metal; the moments lower that metal by about 10 meV per Pd atom) and tetragonal In.", "Our list of phases has no other structure of this formula, so none was compared."], "values": {"formation_energy_eV_per_atom": -0.616, "energy_above_hull_meV_per_atom": 85, "cohesive_energy_eV_per_atom": 4.5, "band_gap_eV": 0.0, "states_at_fermi_level_per_eV_per_atom": 0.47, "unenhanced_sommerfeld_coefficient_mJ_per_K2_per_mol_of_atoms": 1.1, "density_g_per_cm3": 9.54, "volume_Å3_per_atom": 18.43, "magnetic_order": "none", "dimensions_of_bonding": 3, "is_polar": false, "nearest_neighbours_Å": {"Zr–Pd": 2.73, "Pd–In": 2.77}, "neighbours": {"Zr": "7 Pd (1 at 2.73, 3 at 2.90 and 3 at 2.91 Å) and 7 In (3 at 3.21, 1 at 3.24 and 3 at 3.30 Å)", "Pd1": "4 In (3 at 2.77 and 1 at 3.00 Å), 1 Pd at 2.78 Å and 3 Zr at 2.91 Å", "Pd2": "4 Zr (1 at 2.73 and 3 at 2.90 Å), 4 In (1 at 2.80 and 3 at 2.82 Å) and 3 Pd at 3.18 Å", "In1": "8 Pd (6 at 2.82 and 2 at 3.00 Å) and 6 Zr at 3.30 Å", "In2": "4 Pd (3 at 2.77 and 1 at 2.80 Å), 3 In at 3.08 Å and 4 Zr (3 at 3.21 and 1 at 3.24 Å)"}, "lowest_mixture_of_other_formulas": [{"formula": "Pd2ZrIn", "space_group": "Fm-3m", "share_of_atoms": 0.593, "formation_energy_eV_per_atom": -0.752, "structure_is_from": "the Materials Project"}, {"formula": "ZrPdIn", "space_group": "P-62c", "share_of_atoms": 0.222, "formation_energy_eV_per_atom": -0.683, "structure_is_from": "our own calculations"}, {"formula": "Pd2In3", "space_group": "P-3m1", "share_of_atoms": 0.185, "formation_energy_eV_per_atom": -0.556, "structure_is_from": "the Materials Project"}], "energy_above_that_mixture_meV_per_atom": 85}, "structure": {"cell": {"a": 4.672, "c": 8.775}, "sites": [["Zr", "2d", "1/3", "2/3", 0.2159], ["Pd", "2c", 0, 0, 0.3417], ["Pd", "2d", "1/3", "2/3", 0.9045], ["In", "1a", 0, 0, 0], ["In", "2d", "1/3", "2/3", 0.5849]], "relaxed_in": "r²SCAN", "before_relaxation": {"source": "a calculated one from the Alexandria database", "space_group": "P-3m1", "cell": {"a": 4.712, "c": 8.813}, "sites": [["Zr", "2d", "1/3", "2/3", 0.2155], ["Pd", "2c", 0, 0, 0.3402], ["Pd", "2d", "1/3", "2/3", 0.9018], ["In", "1a", 0, 0, 0], ["In", "2d", "1/3", "2/3", 0.5831]]}}, "notes_on_the_results": {"notes": ["No lower state came from starting with parallel or opposed spins."]}, "run_times": {"relaxation_and_ground_state": ["The learned potential PET-MAD, first guess at the structure, which DFT may not use (9 atoms): 13 s on 4 vCPUs (AMD EPYC).", "r²SCAN single point, 8 runs (9 atoms): from 14 s (243 k-points, light settings) to 33 s (648 k-points) on 4 vCPUs (Intel Xeon), summing to 2.8 min.", "r²SCAN single point, 4 runs (18 atoms, 128 k-points, spin-polarised, light settings): 7 to 34 s each on 16 vCPUs, summing to 76 s.", "r²SCAN relaxation (9 atoms, 288 k-points, 6 steps): 15 s on 16 vCPUs (Intel Xeon).", "r²SCAN single point with band energies (9 atoms, 375 k-points, bands at 161 k-points): 20 s on 16 vCPUs (Intel Xeon).", "Together these used 42 vCPU-minutes."]}}